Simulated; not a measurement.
{"formula": "W2Mn2Fe2GaAl", "space_group": "P-4m2", "property": "magnetic moments under pressure", "method": {"name": "r²SCAN, from cells of slightly less and more volume with the shape and atoms relaxed, at 0 K", "program": "dft", "known_error": "In our tests of r²SCAN on three strongly magnetic metals, the net moment's fall with pressure was within 12% of the measured one in two of them, but three times too small in YFe₂, and in 29 crystals whose d ln m/d ln V was 1 or more, another meta-GGA found no magnetic order in half, and typically differed by a factor of two in the rest."}, "notes": ["The values leave out spin–orbit coupling.", "The remaining notes are on the crystal's structure and ground state.", "r²SCAN puts the magnetic metals Cr, Fe and Co too low in energy beside many of their compounds, so one that has been made can seem unstable, most of all where that element is among its competing phases.", "r²SCAN can give a metal moments that are too large, or that the real one lacks, and can choose the wrong order."], "values": {"log_moment_slope_with_log_volume": 1.93, "hydrostatic_bulk_modulus_GPa": 164}, "structure": {"cell": {"a": 4.222, "c": 5.941}, "sites": [["W", "1a", 0, 0, 0], ["W", "1c", 0.5, 0.5, 0.5], ["Mn", "2g", 0, 0.5, 0.25], ["Fe", "2g", 0, 0.5, 0.7495], ["Ga", "1b", 0.5, 0.5, 0], ["Al", "1d", 0, 0, 0.5]], "relaxed_in": "r²SCAN", "starting_structure": "a calculated one from the Open Quantum Materials Database"}, "ground_state": {"method": "r²SCAN", "program": "dft", "energy_above_hull_meV_per_atom": 129, "magnetic_order": "antiferromagnetic"}, "notes_on_the_results": {"notes": ["With 2% less and more volume (steps of 0.02 in ln V), and the shape and atoms relaxed, in the same magnetic order, the pressure changes by +3.40 and −3.16 GPa, which is a bulk modulus of 164 GPa. Each 1% of volume changes a by 0.31% and c by 0.39%.", "The integral of the spin density's size, which is 1.39 μB per atom, changes by −4.01% when squeezed and by +3.69% when stretched, so d ln m/d ln V is 1.93."]}, "run_times": {"this_property": ["r²SCAN relaxation in a fixed cell, 7 runs (8 atoms, 810 k-points, spin-polarised): from 18 s (3 steps) to 42 s (1 step) on 16 vCPUs, summing to 3.9 min."]}}